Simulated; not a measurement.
{"formula": "CoAlF5", "space_group": "C2/m", "property": "lattice thermal conductivity", "of": {"temperature_K": 300}, "method": {"name": "harmonic phonons by finite displacements in r²SCAN+U", "program": "Our DFT code for the forces and phonopy 4.13 for the interpolation, with our own scripts for the force constants and sums", "known_error": "In our tests of r²SCAN, 11 of 136 crystals with a measured structure had an imaginary mode, and in 7 crystals whose lowest mode was at 20i to 73i cm⁻¹, VASP's lay within 9 cm⁻¹ of it."}, "notes": ["Wavevectors q are in the reciprocal axes of the conventional cell.", "The remaining notes are on the crystal's structure and ground state.", "The crystal's structure is within 0.1 Å of space group Immm.", "In our tests on five chlorides and bromides, the gap in r²SCAN with a U was up to 1.5 eV too narrow. We have tested no fluoride, whose gap may be several eV too narrow.", "r²SCAN+U can choose the wrong magnetic order, or give one to a crystal that really has none.", "With a U, an order of the d orbitals can distort a crystal far more than it really does."], "caution": "Some of these results are doubtful; see the notes after them.", "values": {"conductivity_W_per_m_K": null}, "structure": {"cell": {"a": 8.196, "b": 6.183, "c": 3.532, "beta": 114.7}, "sites": [["Co", "2a", 0, 0, 0], ["Al", "2d", 0, 0.5, 0.5], ["F", "2b", 0, 0.5, 0], ["F", "4h", 0, 0.2049, 0.5], ["F", "4i", 0.2604, 0, 0.2678]], "relaxed_in": "r²SCAN+U (U = 2.3 eV on Co)", "starting_structure": "a calculated one from the Materials Project"}, "ground_state": {"method": "r²SCAN+U", "program": "our DFT code", "energy_above_hull_meV_per_atom": 54, "magnetic_order": "antiferromagnetic"}, "notes_on_the_results": {"notes": ["No conductivity was calculated, since the Boltzmann equation needs every phonon to be real.", "There are imaginary modes at 2 of the 9 wavevectors that were calculated. The lowest calculated mode is 51i cm⁻¹ at q = (1/2, 1/2, 1/2). It has 100% of its kinetic energy on F. F moves furthest. So the crystal would distort at 0 K, unless zero-point motion prevents it. Heat can make such a structure stable, which harmonic phonons can't show.", "Its d or f orbitals are ordered, and how its modes split depends on which of their states the search found.", "The remaining notes are on the crystal's structure and ground state.", "The crystal's relaxation began in space group Immm with 7 atoms in the primitive cell, and didn't keep that symmetry.", "Another structure of this formula, one built by analogy in space group Cmcm, lies 14 meV per atom below the crystal."]}, "run_times": {"this_property": ["Our DFT code, r²SCAN+U single point (14 atoms, 72 k-points, spin-polarised): 15 s on 4 vCPUs (AMD EPYC).", "Our DFT code, r²SCAN+U single point, 93 runs (spin-polarised): from 7 s (14 atoms, 72 k-points) to 57 s (28 atoms, 36 k-points) on 16 vCPUs, summing to 38 min.", "Our DFT code, PBEsol+U single point, 4 runs (14 atoms, spin-polarised): from 6 s (36 k-points, light settings) to 10 s (60 k-points) on 4 vCPUs (AMD EPYC), summing to 31 s.", "Our DFT code, PBEsol+U single point (14 atoms, 240 k-points, spin-polarised): 13 s on 16 vCPUs (AMD EPYC).", "Our DFT code, PBEsol+U search for the lowest filling of the orbitals, 2 runs (14 atoms, 16 k-points, spin-polarised, light settings): 3 to 21 s each on 4 vCPUs (AMD EPYC).", "Our DFT code, PBEsol+U relaxation (14 atoms, 60 k-points, spin-polarised, 6 steps): 9 s on 16 vCPUs (AMD EPYC).", "Our DFT code, PBEsol+U single point with band energies, 2 runs (14 atoms, 240 k-points, spin-polarised): 10 s (bands at 10 k-points) and 13 s (bands at 113 k-points) on 16 vCPUs (AMD EPYC).", "Our DFT code, PBEsol+U DFPT permittivity and Born charges with their ground state (14 atoms, 60 k-points, further k-points of its own for the field's response, spin-polarised): 53 s on 16 vCPUs (AMD EPYC).", "phonopy, phonon spectrum and thermal properties from given force constants (7 atoms): 3 s on 4 vCPUs (AMD EPYC).", "phonopy, phonon density of states from given force constants (7 atoms): 2 s on 4 vCPUs (AMD EPYC).", "Together these used 11 vCPU-hours."]}}